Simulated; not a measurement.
{"title": "Selective deposition: binding and first reactions of Hacac [acetylacetone (enol)] on β-Si₃N₄(0001) with 6.0 OH and 6.0 NH per nm²", "notation": "A star marks what is bound to the surface. acac is acetylacetonato.", "series": [{"series": "Selective deposition: Hacac [acetylacetone (enol)] on each surface", "what_changes": "the surface"}, {"series": "Selective deposition: each inhibitor on β-Si₃N₄(0001) with 6.0 OH and 6.0 NH per nm²", "what_changes": "the inhibitor"}], "method": {"slab": "The slab was cut from the bulk crystal, with five atomic planes. Its lowest layers are held at the bulk's places, and their cut bonds are capped with H. Its top was annealed with the learned potential PET-MAD-S 1.6, and r²SCAN+rVV10 then chose among several forms. For this record DFT relaxed all but the 60 held atoms of the slab's 150 (Si₄₅N₆₀H₃₆O₉), in a periodic cell of 13.16 by 13.16 Å at 120° (1.50 nm²) that is 30 Å high.", "dft": "Plane-wave PAW DFT, with a cutoff of 540 eV (around which the plane waves fade out), the Γ point alone, Gaussian smearing of 0.01 eV and a dipole correction. Each gas is one molecule in a box, at the same cutoff. Structures were converged on r²SCAN+rVV10's own forces, to 0.03 eV/Å unless a doubt says otherwise, by our optimiser, in which a learned potential only chooses the next point. Each energy is then a single point with a search for lower electronic states, magnetic ones included. The values in HSE06-D3(BJ), optB88-vdW, rev-vdW-DF2 and ωB97M-V are such single points on r²SCAN+rVV10's structures, and not those methods' own minima or saddles.", "search_for_poses": "Poses of the whole molecule were proposed by the learned potential PET-MAD-S 1.6.0 and another learned potential, from 240 starts and by brief heating. DFT relaxed 7 of the lowest. The bound state is the lowest that stayed whole, of those and of the reactions' own starts, and a lower one may exist.", "search_for_reactions": "The sorts of reaction were chosen by rule, from the molecule's groups and the face's sites. Each was searched with the potential PET-MAD (PET-MAD-S 1.6, learned from r²SCAN without spin), with D3(BJ) added, from many docked starts at a few sites of each kind and from the lowest poses, by climbing from half-made bonds and by driving them. A second search with a learned potential proposed further paths. DFT followed the likeliest paths of the likeliest sorts, going by their tops and by how firmly their products are held. A product is its own path's, and a lower one may lie at another site. A saddle has a negative curvature in DFT, and was followed down on both sides. No barrier was searched for between the gas, the bound state and a path's own start. A lower path, or another reaction altogether, may exist.", "warnings": "The optimiser's points go through the program's interface for dynamics, which can warn of a trajectory's energy whenever the search jumps to an unrelated structure. A real change of electronic state at a given structure shows against its single point, and is then listed as a doubt.", "states": "All of these are r²SCAN+rVV10's, unless a key names another method. An atom's number is its place in the cell, and a bonded neighbour is any atom within about 1.3 times the sum of the covalent radii, which at a saddle can be a mere contact. Energies count from the surface before the step, with any arriving gas far away. An imaginary wavenumber is from DFT's curvature along a direction that the optimiser's model gave, so its size is a lower limit. A slab's gap and edges are those of the whole thin slab at its k-points, surface states and underside included, so they aren't the material's own. Where a molecule has no bound empty level, its LUMO is a state of its box. The dipole is the whole cell's, and is positive where its positive end is on top. Lists of vibrations hold the other atoms still, and so can give a smaller imaginary one. Positions are those of the molecule and the atoms that hold it, with the vacuum along +z."}, "known_errors": ["This method's transition states missed our check against measurements: r²SCAN+rVV10 put 18 of 19, mostly of small molecules on silicon and metals, lower against the gas than experiments do, and was off by 0.38 eV on average (76% of their mean size, or 3.7 decades in a rate at 250 °C), and rev-vdW-DF2 by 0.30 eV (59%). A second check judged r²SCAN+rVV10's mean errors by pass marks that we fixed beforehand. Its measurements are mostly of small molecules, and its desorptions mostly of weakly bound ones, near 200 K. The 55 free-energy barriers to desorption from metals were 22% off, mostly too high, which passes, but is no better than guessing one value for all (rev-vdW-DF2 was 30% off, mostly too low, and misses). Without Au and Ag r²SCAN+rVV10's error is 32%, which would miss. The 31 on bare oxides and graphite were 18% off, which passes (rev-vdW-DF2 was 29% off, and misses). The 20 prefactors of desorption were 1.5 decades off, mostly too high, which only just passes, but is no better than guessing one value for all. The 16 free-energy barriers to a first reaction on metals were 26% off, mostly too low, which misses (rev-vdW-DF2 was 26% off, mostly too low, and misses). The 14 free-energy barriers to a layer's decomposition on metals were 51% off, mostly too high, which misses, and is no better than guessing one value for all (rev-vdW-DF2 was 50% off, and misses). The worst was four times too high, in a perfect layer that left its fragments no free site, and 3 more layers gave no value. The 10 chances that a precursor reacts at a collision were 4.2 decades off, too high in 8, which misses, and is no better than guessing one value for all (rev-vdW-DF2 was 4.0 decades off, too high in 8, and misses). About half of those references are our estimates from the dose that saturates a face, whereas the calculation is for its best site. The 12 chances that H₂ or CH₄ reacts at a collision with a metal were 1.6 decades off, too high in 12, which passes (rev-vdW-DF2 was 1.0 decades off, too high in 10, and passes). The 43 full layers' densities were 27% off, which misses. On metals the outcome was right for 42 of 43 molecules that react on heating, and 18 of 27 that leave whole, which misses. Another 5 of its slowest cases hadn't ended. No rate was checked for a precursor of Mo, Ru or Hf, on a native oxide, or for any precursor on a layer.", "In r²SCAN+rVV10, 39 bound states moved by 0.02 eV on average (1% of the binding), and by 0.2 eV at most. The tops of 34 fastest reactions moved by 0.11 eV (11% of the barrier): four were lower by 0.1 to 0.5 eV, and three were higher, the worst by 0.8 and 1.2 eV. Once a slower reaction's top fell by 0.5 eV, which made it the fastest. Both searches share their potentials and their rules for sites, so they can miss the same path.", "Outside the rates, energies are electronic ones, extrapolated to no smearing, with no zero-point, thermal or entropy terms and no spin–orbit coupling. They hold for this slab and coverage, and the slab's size wasn't varied for this case.", "The face is one ideal slab, without steps, defects or impurities other than any that its description names, and it carries one such molecule in each cell.", "These are calculated steps on ideal slabs, and no forecast of whether or where a film grows, even where the methods agree. A rule that we built on such steps called 22 of 50 published cases of selective deposition rightly (44%), where always saying “no selectivity” gets 25.", "The hydroxylated Si₃N₄ slab isn't in its lowest form. The values here count from the slab as it was prepared, unless they say otherwise."], "binding": {"value": {"quantity": "adsorption energy, which is negative where it binds. With its sign turned it's the barrier to desorption, if none lies in the way of adsorption", "eV": {"r²SCAN+rVV10": -0.8, "HSE06-D3(BJ)": -0.78, "optB88-vdW": -0.9, "rev-vdW-DF2": -0.7, "ωB97M-V": -0.85}, "agreement": "The slab's 5 methods with dispersion agree on the sign, and span 0.20 eV, or 25% of r²SCAN+rVV10's value."}, "relaxed_poses_above_the_lowest_in_r²SCAN+rVV10_eV": "0.00, 0.00, 0.00, 0.00, 0.06, 0.06, 0.07. These are the relaxations' own energies, before any search for a lower magnetic state.", "held_by": "1 hydrogen bond between its O and the face's H", "shortest_distances_Å": {"its O to the face's H": 1.84}, "states": {"the surface alone": {"bonded_neighbours_Å": {"O139": "H142 0.97, Si88 1.63", "H142": "O139 0.97"}, "bader_charges_e": {"O139": -1.46, "H142": 0.61}, "gap_eV": {"r²SCAN+rVV10": 4.69, "HSE06-D3(BJ)": 5.07}, "band_edges_from_the_vacuum_eV": {"r²SCAN+rVV10": {"highest_filled": -6.61, "lowest_empty": -1.92}, "HSE06-D3(BJ)": {"highest_filled": -7.25, "lowest_empty": -2.17}}, "dipole_e_Å": -1.2}, "the free molecule": {"bonded_neighbours_Å": {"O153": "C152 1.25"}, "bader_charges_e": {"O153": -1.2}, "homo_lumo_gap_eV": {"r²SCAN+rVV10": 4.08, "HSE06-D3(BJ)": 4.96}}, "the bound molecule": {"bonded_neighbours_Å": {"O139": "H142 0.98, Si88 1.64", "H142": "O139 0.98", "O153": "C152 1.26"}, "bader_charges_e": {"O139": -1.49, "H142": 0.64, "O153": -1.23, "sum over the atoms from the gas": 0.03}, "gap_eV": {"r²SCAN+rVV10": 3.36, "HSE06-D3(BJ)": 4.36}, "dipole_e_Å": -0.51}}, "vibrations": {"method": "r²SCAN+rVV10, harmonic, with imaginary wavenumbers written as negative", "moving_atoms": "C5H9O2", "zero_point_energy_less_the_reactants_eV": 0.04, "wavenumbers_per_cm": [3308, 3210, 3150, 3137, 3092, 3089, 3039, 3029, 3018, 1646, 1588, 1494, 1473, 1462, 1454, 1445, 1400, 1374, 1364, 1269, 1194, 1048, 1032, 1027, 1022, 1018, 974, 951, 934, 792, 706, 651, 636, 556, 514, 415, 374, 234, 200, 160, 119, 111, 97, 82, 65, 43, 36, 24]}, "positions_Å": "Si88 -2.69 15.41 13.02; O139 -2.20 16.27 14.32; H142 -2.15 15.68 15.10; C151 -4.09 15.09 17.09; C152 -3.22 13.91 16.77; O153 -2.23 14.09 16.02; C154 -3.57 12.63 17.28; C155 -2.92 11.50 16.85; C156 -3.31 10.12 17.24; O157 -1.89 11.56 16.03; H158 -3.48 15.98 17.27; H159 -4.75 14.91 17.94; H160 -4.72 15.30 16.21; H161 -4.42 12.53 17.93; H162 -3.50 9.53 16.35; H163 -2.47 9.64 17.75; H164 -4.18 10.12 17.88; H165 -1.72 12.53 15.88"}, "reactions": [{"sort": "condensation of its O–H with the face's O–H group", "equation": "OH* + Hacac → acac* + H₂O", "reacting_bonds": {"where_the_path's_search_began": "in place of an OH bonded to one Si, with the acid's other O binding", "bonds_to_form": ["H165–O146", "Si92–O153"], "bonds_to_break": ["O157–H165", "Si92–O146"]}, "outcome": "One saddle was found on the path.", "values": [{"quantity": "barrier, from the bound molecule to the highest saddle", "eV": {"r²SCAN+rVV10": 2.11, "HSE06-D3(BJ)": 2.16, "optB88-vdW": 2.11, "rev-vdW-DF2": 2.07, "ωB97M-V": 2.25}, "agreement": "The slab's 5 methods with dispersion span 0.18 eV, or 9% of r²SCAN+rVV10's value."}, {"quantity": "energy of the highest saddle, from the reactants apart", "eV": {"r²SCAN+rVV10": 1.31, "HSE06-D3(BJ)": 1.38, "optB88-vdW": 1.22, "rev-vdW-DF2": 1.37, "ωB97M-V": 1.4}, "agreement": "The slab's 5 methods with dispersion agree on the sign, and span 0.18 eV, or 14% of r²SCAN+rVV10's value."}, {"quantity": "reaction energy with all the products on the surface, from the reactants apart", "eV": {"r²SCAN+rVV10": -0.32, "HSE06-D3(BJ)": -0.27, "optB88-vdW": -0.4, "rev-vdW-DF2": -0.16, "ωB97M-V": -0.46}, "agreement": "The slab's 5 methods with dispersion agree on the sign, and span 0.30 eV, or 94% of r²SCAN+rVV10's value."}, {"quantity": "reaction energy with the by-product in the gas, from the reactants apart", "eV": {"r²SCAN+rVV10": 0.16, "HSE06-D3(BJ)": 0.11, "optB88-vdW": 0.03, "rev-vdW-DF2": 0.22, "ωB97M-V": -0.01}, "agreement": "The slab's 5 methods with dispersion lie on both sides of zero, and span 0.23 eV, or 144% of r²SCAN+rVV10's value."}, {"quantity": "desorption energy of the by-product, which includes the surface's relaxation afterwards, with no barrier searched for", "eV": {"r²SCAN+rVV10": 0.48, "HSE06-D3(BJ)": 0.38, "optB88-vdW": 0.43, "rev-vdW-DF2": 0.37, "ωB97M-V": 0.45}, "agreement": "The slab's 5 methods with dispersion agree on the sign, and span 0.11 eV, or 23% of r²SCAN+rVV10's value."}], "states": [{"state": "the path's start", "is": "a minimum", "energy_eV": -0.72, "lengths_Å": {"H165–O146": 2.35, "Si92–O153": 3.51, "O157–H165": 1.0, "Si92–O146": 1.64}, "bonded_neighbours_Å": {"Si92": "O146 1.64, N105 1.70, N95 1.72, N77 1.74", "O146": "H149 0.97, Si92 1.64", "O153": "C152 1.26", "O157": "H165 1.00, C155 1.31", "H165": "O157 1.00"}, "bader_charges_e": {"Si92": 3.25, "O146": -1.46, "O153": -1.23, "O157": -1.19, "H165": 0.65, "sum over the atoms from the gas": 0.04}, "gap_eV": {"r²SCAN+rVV10": 3.55, "HSE06-D3(BJ)": 4.55}, "dipole_e_Å": -0.55}, {"state": "the saddle", "is": "a saddle", "energy_eV": 1.31, "lengths_Å": {"H165–O146": 0.98, "Si92–O153": 1.87, "O157–H165": 1.79, "Si92–O146": 1.81}, "angles_deg": {"O157–H165–O146": 134, "Si92–O146–H165": 104, "O146–Si92–O153": 77}, "imaginary_wavenumber_per_cm": 149, "bonded_neighbours_Å": {"Si92": "N105 1.71, N95 1.77, N77 1.88, O146 1.81, O153 1.87", "O146": "H165 0.98, H149 1.07, Si92 1.81", "O153": "C152 1.29, Si92 1.87", "O157": "C155 1.27", "H165": "O146 0.98"}, "bader_charges_e": {"Si92": 3.23, "O146": -1.36, "O153": -1.36, "O157": -1.27, "H165": 0.64}, "gap_eV": {"r²SCAN+rVV10": 3.49, "HSE06-D3(BJ)": 4.41}, "dipole_e_Å": -0.64}, {"state": "the path's end", "is": "a minimum", "energy_eV": -0.32, "lengths_Å": {"H165–O146": 0.96, "Si92–O153": 1.67, "O157–H165": 4.72, "Si92–O146": 3.81}, "bonded_neighbours_Å": {"Si92": "O153 1.67, N105 1.69, N95 1.71, N77 1.73", "O146": "H165 0.96, H149 0.97", "O153": "C152 1.35, Si92 1.67", "O157": "C155 1.24", "H165": "O146 0.96"}, "bader_charges_e": {"Si92": 3.25, "O146": -1.19, "O153": -1.44, "O157": -1.22, "H165": 0.6}, "gap_eV": {"r²SCAN+rVV10": 3.06, "HSE06-D3(BJ)": 4.08}, "dipole_e_Å": -0.48}, {"state": "the surface after the step", "is": "a minimum", "lengths_Å": {"Si92–O153": 1.66}, "bonded_neighbours_Å": {"Si92": "O153 1.66, N105 1.71, N95 1.71, N77 1.72", "O153": "C152 1.33, Si92 1.66", "O157": "C155 1.24"}, "bader_charges_e": {"Si92": 3.25, "O153": -1.44, "O157": -1.22}, "gap_eV": {"r²SCAN+rVV10": 3.21, "HSE06-D3(BJ)": 4.23}, "band_edges_from_the_vacuum_eV": {"r²SCAN+rVV10": {"highest_filled": -5.82, "lowest_empty": -2.61}, "HSE06-D3(BJ)": {"highest_filled": -6.44, "lowest_empty": -2.22}}, "dipole_e_Å": -0.56}, {"state": "the leaving gas", "is": "a molecule of H₂O", "lengths_Å": {"H165–O146": 0.96}, "bonded_neighbours_Å": {"O146": "H165 0.96, H149 0.96", "H165": "O146 0.96"}, "bader_charges_e": {"O146": -1.13, "H165": 0.57}, "homo_lumo_gap_eV": {"r²SCAN+rVV10": 7.22, "HSE06-D3(BJ)": 7.97}}], "vibrations_at_its_top": {"method": "r²SCAN+rVV10, harmonic, with imaginary wavenumbers written as negative", "moving_atoms": "C5H11NO3Si", "zero_point_energy_less_the_reactants_eV": 0.0, "wavenumbers_per_cm": [3438, 3364, 3194, 3147, 3146, 3134, 3102, 3094, 3034, 3025, 2013, 1645, 1595, 1548, 1479, 1471, 1464, 1457, 1421, 1379, 1376, 1317, 1275, 1221, 1199, 1163, 1089, 1049, 1045, 1034, 1028, 952, 947, 866, 836, 823, 810, 718, 668, 643, 625, 581, 566, 531, 500, 470, 434, 405, 375, 359, 320, 276, 208, 189, 171, 129, 124, 120, 109, 88, 53, 33, -172]}, "positions_Å": {"the saddle": "N77 6.82 1.49 11.68; Si92 7.80 1.50 13.28; N95 8.75 0.02 13.05; N105 8.94 2.75 12.99; O146 6.59 2.58 14.08; H149 5.69 2.68 13.52; C151 9.33 0.35 16.92; C152 8.06 0.50 16.15; O153 8.15 1.23 15.09; C154 6.90 -0.11 16.63; C155 5.61 -0.04 16.07; C156 4.44 -0.59 16.83; O157 5.37 0.49 14.94; H158 9.17 -0.07 17.91; H159 9.84 1.32 16.99; H160 10.00 -0.30 16.35; H161 7.00 -0.63 17.57; H162 4.06 -1.47 16.30; H163 4.70 -0.87 17.85; H164 3.65 0.15 16.84; H165 6.25 2.04 14.83", "the surface after the step": "N77 6.81 1.42 11.57; Si92 7.76 1.36 12.99; N95 8.79 0.00 13.16; N105 8.78 2.74 12.97; C151 8.15 1.88 16.19; C152 6.90 1.29 15.62; O153 6.74 1.36 14.30; C154 5.94 0.73 16.40; C155 4.71 0.13 15.92; C156 3.70 -0.33 16.93; O157 4.46 -0.01 14.72; H158 8.19 1.74 17.26; H159 8.18 2.96 15.97; H160 9.03 1.43 15.73; H161 6.10 0.75 17.47; H162 3.34 -1.32 16.63; H163 4.08 -0.35 17.95; H164 2.85 0.35 16.88"}}, {"sort": "scission of its O–H bond", "equation": "Hacac → acac* + H*, by O–H scission, opening one of the face's Si–N bonds", "reacting_bonds": {"where_the_path's_search_began": "with the molecule's H brought to an N atom bonded to three Si, and its O to a Si atom bonded to three N and one O, across the bond between those", "bonds_to_form": ["H165–N95", "O157–Si86"], "bonds_to_break": ["O157–H165", "N95–Si86"]}, "outcome": "Two saddles were found on the path.", "values": [{"quantity": "barrier, from the bound molecule to the highest saddle", "eV": {"r²SCAN+rVV10": 2.08, "HSE06-D3(BJ)": 2.17, "optB88-vdW": 1.99, "rev-vdW-DF2": 2.03, "ωB97M-V": 2.1}, "agreement": "The slab's 5 methods with dispersion span 0.18 eV, or 9% of r²SCAN+rVV10's value."}, {"quantity": "energy of the highest saddle, from the reactants apart", "eV": {"r²SCAN+rVV10": 1.27, "HSE06-D3(BJ)": 1.39, "optB88-vdW": 1.09, "rev-vdW-DF2": 1.33, "ωB97M-V": 1.25}, "agreement": "The slab's 5 methods with dispersion agree on the sign, and span 0.30 eV, or 24% of r²SCAN+rVV10's value."}, {"quantity": "reaction energy with all the products on the surface, from the reactants apart", "eV": {"r²SCAN+rVV10": 0.74, "HSE06-D3(BJ)": 0.82, "optB88-vdW": 0.7, "rev-vdW-DF2": 0.96, "ωB97M-V": 0.64}, "agreement": "The slab's 5 methods with dispersion agree on the sign, and span 0.32 eV, or 43% of r²SCAN+rVV10's value."}], "states": [{"state": "saddle 2", "is": "a saddle", "energy_eV": 1.27, "lengths_Å": {"H165–N95": 1.03, "O157–Si86": 2.33, "O157–H165": 2.29, "N95–Si86": 1.92}, "angles_deg": {"O157–H165–N95": 97, "Si86–N95–H165": 101, "H165–O157–Si86": 61, "N95–Si86–O157": 75}, "imaginary_wavenumber_per_cm": 105, "bonded_neighbours_Å": {"Si86": "O134 1.66, N97 1.70, N80 1.74, N95 1.92", "N95": "H165 1.03, Si92 1.84, Si89 1.85, Si86 1.92", "O157": "C155 1.28", "H165": "N95 1.03"}, "bader_charges_e": {"Si86": 3.21, "N95": -2.02, "O157": -1.29, "H165": 0.42, "sum over the atoms from the gas": -0.35}, "gap_eV": {"r²SCAN+rVV10": 3.7, "HSE06-D3(BJ)": 4.54}, "dipole_e_Å": -0.6}, {"state": "the path's end", "is": "a minimum", "energy_eV": 0.74, "lengths_Å": {"H165–N95": 1.01, "O157–Si86": 1.7, "O157–H165": 2.06, "N95–Si86": 2.9}, "bonded_neighbours_Å": {"Si86": "O134 1.65, O157 1.70, N97 1.69, N80 1.72", "N95": "H165 1.01, Si92 1.71, Si89 1.71", "O157": "C155 1.33, Si86 1.70", "H165": "N95 1.01"}, "bader_charges_e": {"Si86": 3.27, "N95": -1.98, "O157": -1.43, "H165": 0.38, "sum over the atoms from the gas": -0.43}, "gap_eV": {"r²SCAN+rVV10": 2.59, "HSE06-D3(BJ)": 3.59}, "dipole_e_Å": -0.31}]}], "rates": {"about": "Rates are by transition-state theory, from each named method's energies on r²SCAN+rVV10's structures, with a value for each temperature. The spread is the range of the methods' logarithms. rev-vdW-DF2 and optB88-vdW are close kin, so their agreement shows little. Gases are ideal, with their translation, rigid rotation, symmetry number and spin. Calculated vibrations are r²SCAN+rVV10's harmonic ones, of the whole molecule and of the surface's light atoms that it engages. A small imaginary one counts as real, and any under 50 cm⁻¹ is raised to that. Estimated vibrations come from a rule of ours, which turns a gas's rigid motions into soft vibrations and is fitted to calculated ones, so their prefactors are only typical ones. On 919 calculated states, most of them outside that fit, it misses the free energy's thermal part by 12% on average (about 13-fold in a rate at 280 °C), and by far more with bulky ligands, so it's shifted to match a like calculated state where there is one. Every site is taken to cover 0.2 nm², to match the calculated one, to ignore its neighbours and to trap each molecule that strikes it while it's empty. Desorption follows from that by detailed balance. “At once” marks a constant over kT/h, about 10¹³ s⁻¹, where this theory fails and no spread is given. A reaction's rate is how fast an unreacted site is converted for good, if that were its only reaction. A product can fall back until its by-product leaves, or until a further step uses it up, which is assumed to take a second. Only the time that a site spends unreacted is counted, so a rate can exceed that step's. The rate includes the wait for a molecule, so it can't exceed the collisions, and methods that all reach that limit may still differ on the barrier. Tunnelling, other conformers and a weakly bound molecule's free gliding are left out, so the spread isn't the whole error. These are single steps on an ideal face, and not rates of growth.", "celsius": [150, 250, 350, 450], "gas_pressure_Pa": 10, "log10_collisions_with_a_site_per_second": [4.4, 4.4, 4.3, 4.3], "the_whole_molecule": {"vibrations": "calculated", "entropy_of_adsorption_J_per_mol_K_at_250_C_and_1_bar": -172, "desorption": {"log10_prefactor_per_second_at_250_C": 17.1, "arrhenius_activation_energy_eV_at_250_C": {"r²SCAN+rVV10": 0.68, "rev-vdW-DF2": 0.58, "optB88-vdW": 0.77, "HSE06-D3(BJ)": 0.66, "ωB97M-V": 0.73}, "log10_rate_constant_per_second": {"r²SCAN+rVV10": [9.0, 10.6, 11.6, 12.3], "rev-vdW-DF2": [10.2, 11.6, 12.4, 13.0], "optB88-vdW": [7.9, 9.7, 10.9, 11.7], "HSE06-D3(BJ)": [9.3, 10.8, 11.8, 12.5], "ωB97M-V": [8.4, 10.1, 11.2, 12.0], "spread": [2.3, 1.9, 1.5, 1.3]}}, "log10_share_of_sites_taken_if_it_did_not_react": {"r²SCAN+rVV10": [-4.6, -6.2, -7.3, -8.0], "rev-vdW-DF2": [-5.8, -7.2, -8.1, -8.8], "optB88-vdW": [-3.5, -5.3, -6.5, -7.4], "HSE06-D3(BJ)": [-4.9, -6.4, -7.5, -8.2], "ωB97M-V": [-4.0, -5.8, -6.9, -7.7], "spread": [2.3, 1.9, 1.6, 1.4]}}, "reactions": [{"equation": "OH* + Hacac → acac* + H₂O", "vibrations": "calculated", "over_its_transition_state_from_the_bound_molecule": {"log10_prefactor_per_second_at_250_C": 11.5, "arrhenius_activation_energy_eV_at_250_C": {"r²SCAN+rVV10": 2.06, "rev-vdW-DF2": 2.01, "optB88-vdW": 2.06, "HSE06-D3(BJ)": 2.11, "ωB97M-V": 2.19}, "log10_rate_constant_per_second": {"r²SCAN+rVV10": [-13.0, -8.3, -5.1, -2.8], "rev-vdW-DF2": [-12.4, -7.9, -4.7, -2.5], "optB88-vdW": [-13.0, -8.3, -5.1, -2.8], "HSE06-D3(BJ)": [-13.5, -8.7, -5.5, -3.1], "ωB97M-V": [-14.6, -9.6, -6.2, -3.7], "spread": [2.2, 1.7, 1.5, 1.2]}}, "log10_reverse_rate_constant_per_second": {"r²SCAN+rVV10": [-7.1, -3.5, -1.1, 0.6], "rev-vdW-DF2": [-5.8, -2.5, -0.3, 1.4], "optB88-vdW": [-7.0, -3.5, -1.0, 0.7], "HSE06-D3(BJ)": [-7.4, -3.8, -1.3, 0.5], "ωB97M-V": [-9.8, -5.7, -3.0, -1.0], "spread": [4.0, 3.2, 2.7, 2.4]}, "desorption_of_its_by_product": {"log10_prefactor_per_second_at_250_C": 15.8, "arrhenius_activation_energy_eV_at_250_C": {"r²SCAN+rVV10": 0.37, "optB88-vdW": 0.32, "ωB97M-V": 0.33}, "log10_rate_constant_per_second": {"r²SCAN+rVV10": [11.4, 12.3, 12.8, "at once"], "rev-vdW-DF2": [12.6, "at once", "at once", "at once"], "optB88-vdW": [12.0, 12.7, "at once", "at once"], "HSE06-D3(BJ)": [12.5, "at once", "at once", "at once"], "ωB97M-V": [11.8, 12.6, 13.1, "at once"], "spread": [1.2, null, null, null]}}, "log10_chance_that_a_colliding_molecule_reacts_before_it_leaves": {"r²SCAN+rVV10": [-22.0, -18.8, -16.7, -15.1], "rev-vdW-DF2": [-22.7, -19.4, -17.2, -15.5], "optB88-vdW": [-20.9, -18.0, -16.0, -14.5], "HSE06-D3(BJ)": [-22.8, -19.5, -17.3, -15.6], "ωB97M-V": [-23.0, -19.7, -17.4, -15.8], "spread": [2.1, 1.7, 1.4, 1.3]}, "log10_rate_per_site_per_second_if_it_were_the_only_reaction": {"r²SCAN+rVV10": [-17.5, -14.5, -12.4, -10.8], "rev-vdW-DF2": [-18.3, -15.1, -12.9, -11.2], "optB88-vdW": [-16.5, -13.6, -11.7, -10.2], "HSE06-D3(BJ)": [-18.4, -15.2, -13.0, -11.3], "ωB97M-V": [-18.6, -15.3, -13.1, -11.5], "spread": [2.1, 1.7, 1.4, 1.3]}}, {"equation": "Hacac → acac* + H*, by O–H scission, opening one of the face's Si–N bonds", "note": "By r²SCAN+rVV10 at 150 °C its product mostly falls back, so its rate rests on the assumed further step, and would be higher if that is quicker.", "vibrations": "calculated and estimated", "over_its_transition_state_from_the_bound_molecule": {"log10_prefactor_per_second_at_250_C": 11.5, "log10_rate_constant_per_second": {"r²SCAN+rVV10": [-12.6, -8.0, -4.8, -2.6], "rev-vdW-DF2": [-12.0, -7.5, -4.4, -2.2], "optB88-vdW": [-11.5, -7.1, -4.1, -2.0], "HSE06-D3(BJ)": [-13.7, -8.8, -5.6, -3.2], "ωB97M-V": [-12.9, -8.2, -5.0, -2.7], "spread": [2.2, 1.7, 1.5, 1.2]}}, "log10_rate_per_site_per_second_if_it_were_the_only_reaction": {"r²SCAN+rVV10": [-23.3, -21.6, -20.5, -19.6], "rev-vdW-DF2": [-26.0, -23.8, -22.3, -21.2], "optB88-vdW": [-22.9, -21.3, -20.2, -19.4], "HSE06-D3(BJ)": [-24.4, -22.5, -21.2, -20.3], "ωB97M-V": [-22.2, -20.7, -19.7, -19.0], "spread": [3.8, 3.1, 2.6, 2.2]}}]}, "notes_on_the_results": {"doubts": ["The crystal's own narrow channels run straight through the slab, to its held back. Its lowest empty level lies at its back."]}, "run_times": ["placing of the adsorbate's starts, by geometry alone: 5 s on 4 vCPUs (AMD EPYC).", "relaxations with a learned potential, and not DFT, 2 runs (165 atoms): 2 to 51 s each on one shared H100.", "anneals by molecular dynamics, and relaxations with a learned potential, and not DFT, 3 runs (162 to 165 atoms): 30 to 60 s each on one shared H100.", "search for poses with the learned potential PET-MAD-S 1.6.0 and D3 (165 atoms): 2,501 s on 16 vCPUs (AMD EPYC).", "r²SCAN+rVV10 relaxation, with the learned potential PET-MAD choosing the steps, 13 runs (150 to 165 atoms): 42 to 141 s each on 16 vCPUs (AMD EPYC, Intel Xeon).", "r²SCAN+rVV10 single point, with a search for lower electronic states, 15 runs (150 to 165 atoms): 46 to 122 s each on 16 vCPUs (AMD EPYC, Intel Xeon).", "r²SCAN+rVV10 relaxation of a molecule in the DFT code, with the learned potential PET-MAD choosing the steps, 2 runs (3 to 15 atoms): 33 to 41 s each on 8 vCPUs (AMD EPYC).", "r²SCAN+rVV10 single point of a molecule in the DFT code, with a search for lower electronic states, 2 runs (3 to 15 atoms): 27 to 29 s each on 8 vCPUs (AMD EPYC).", "search for the step's paths with the learned potential PET-MAD and D3(BJ), 2 runs (165 atoms): 7,155 to 13,790 s each on 16 vCPUs (AMD EPYC).", "first guesses at the step's saddles with the learned potential PET-MAD and D3(BJ), 2 runs (165 atoms): 479 to 930 s each on 16 vCPUs (AMD EPYC).", "searches for saddles and their ends with a learned potential, and not DFT, 6 runs (165 atoms): 40 to 451 s each on one shared H100.", "turning groups about their bonds, with no energies, 2 runs: 2 s each on 4 vCPUs (AMD EPYC).", "checks of the proposed structures with the learned potential PET-MAD and D3(BJ), 2 runs (165 atoms): 213 to 276 s each on 8 vCPUs (AMD EPYC).", "r²SCAN+rVV10 search for saddles and their ends in the DFT code, with the learned potential PET-MAD choosing the steps, 2 runs (165 atoms): 2,489 to 3,058 s each on 16 vCPUs (AMD EPYC, Intel Xeon).", "rev-vdW-DF2 single point of a molecule in the DFT code, with a search for lower electronic states, 2 runs (3 to 15 atoms): 19 to 20 s each on 8 vCPUs (AMD EPYC).", "optB88-vdW single point of a molecule in the DFT code, with a search for lower electronic states, 2 runs (3 to 15 atoms): 19 to 21 s each on 8 vCPUs (AMD EPYC).", "HSE06-D3(BJ) single point of a molecule in the DFT code, with a search for lower electronic states, 2 runs (3 to 15 atoms): 13 to 25 s each on 8 vCPUs (AMD EPYC).", "ωB97M-V single point of a molecule in the DFT code, with a search for lower electronic states, 2 runs (3 to 15 atoms): 60 to 61 s each on 8 vCPUs (AMD EPYC).", "rev-vdW-DF2 single point, with a search for lower electronic states, 2 runs (150 to 165 atoms): 41 to 71 s each on 16 vCPUs (AMD EPYC).", "optB88-vdW single point, with a search for lower electronic states, 2 runs (150 to 165 atoms): 40 to 87 s each on 16 vCPUs (AMD EPYC).", "HSE06-D3(BJ) single point, with a search for lower electronic states (150 atoms): 17 s on one H200.", "ωB97M-V single point, with a search for lower electronic states, 2 runs (150 to 165 atoms): 26 to 34 s each on one H200.", "rev-vdW-DF2 single points on 4 structures in the DFT code, with a search for lower electronic states, 2 runs (165 atoms): 224 to 349 s each on 16 vCPUs (AMD EPYC).", "optB88-vdW single points on 4 structures in the DFT code, with a search for lower electronic states, 2 runs (165 atoms): 223 to 333 s each on 16 vCPUs (AMD EPYC, Intel Xeon).", "HSE06-D3(BJ) single points on 4 structures in the DFT code, with a search for lower electronic states, 2 runs (165 atoms): 55 to 56 s each on one H200.", "ωB97M-V single points on 4 structures in the DFT code, with a search for lower electronic states (165 atoms): 166 s on one H100.", "ωB97M-V single points on 4 structures in the DFT code, with a search for lower electronic states (165 atoms): 133 s on one H200.", "r²SCAN+rVV10 force constants by finite differences in the DFT code, 12 runs (150 to 165 atoms): 100 to 1,245 s each on 16 vCPUs (AMD EPYC, Intel Xeon).", "r²SCAN+rVV10 force constants by finite differences in the DFT code, 2 runs (3 to 15 atoms): 67 to 761 s each on 8 vCPUs (AMD EPYC, Intel Xeon).", "HSE06-D3(BJ) single point, with a search for lower electronic states (165 atoms): 18 s on one H100."]}